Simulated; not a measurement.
{"formula": "Y3CuTe2", "space_group": "C2/m", "property": "plasma frequency and Fermi velocity", "method": {"name": "r²SCAN+rVV10", "program": "The DFT code and BoltzTraP2 26.3.1", "known_error": "In our tests on 28 metals, its plasma frequencies missed the measured ones by 13% in the median and were mostly too high, most of all in the magnets Fe and FeSn, at 1.7 and 2.6 times the measured."}, "notes": ["BoltzTraP2 interpolated the bands from 553 irreducible k-points. The sums over the Fermi surface are at 300 K, without spin–orbit coupling. The plasma frequency is Drude's, unscreened. All electrons are taken to have one mean free path λ, which isn't calculated. Correlations that make electrons heavier are left out."], "structure": {"cell": {"a": 7.252, "b": 12.576, "c": 7.568, "beta": 108.85}, "sites": [["Y", "4i", 0.2806, 0, 0.7779], ["Y", "8j", 0.2461, 0.3231, 0.7719], ["Cu", "4g", 0, 0.3311, 0], ["Te", "2a", 0, 0, 0], ["Te", "2d", 0, 0.5, 0.5], ["Te", "4h", 0, 0.1574, 0.5]], "relaxed_in": "r²SCAN+rVV10", "starting_structure": "a calculated one from the Alexandria database"}, "values": {"plasma_frequency_eV": 2.26, "rms_fermi_velocity_1e5_m_per_s": 2.58, "resistivity_times_mean_free_path_1e-16_ohm_m2": 27.0, "lowest_plasma_frequency_eV": 1.76, "highest_plasma_frequency_eV": 2.5, "resistivity_times_mean_free_path_along_best_axis_1e-16_ohm_m2": 22.2, "resistivity_times_mean_free_path_along_worst_axis_1e-16_ohm_m2": 44.8}, "ground_state": {"method": "r²SCAN+rVV10", "program": "dft", "energy_above_hull_meV_per_atom": 71, "magnetic_order": "none"}, "notes_on_the_results": {"notes": ["The plasma frequency is 2.50 eV at 7° from the normal to the bc plane, 2.46 along b and 1.76 at 7° from c, with a root mean square of 2.26. On their own k-mesh, these sums have 0.80 states per eV and atom at the Fermi level.", "The resistivity times λ is 22.2 × 10⁻¹⁶ Ω m² at 9° from a, 22.8 along b and 44.8 at 9° from the normal to the ab plane, with a harmonic mean of 27.0."]}, "run_times": {"this_property": ["r²SCAN+rVV10 single point with band energies, 5 runs (12 atoms, 160 k-points): from 13 s (bands at 77 k-points) to 73 s (bands at 320 k-points) on 16 vCPUs, summing to 3.0 min.", "BoltzTraP2, band interpolation and Boltzmann transport, 3 runs (12 atoms, 6 bands): from 2 s (193 irreducible k-points) to 5 s (553 irreducible k-points) on 4 vCPUs, summing to 10 s.", "Together these used 48 vCPU-minutes."]}}